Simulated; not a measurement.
{"formula": "Sc2PdIn8", "space_group": "P4/mmm", "property": "optical response and colour of a metal", "method": {"name": "r²SCAN", "program": "dft", "known_error": "In our tests on 21 metals, its reflectance near 633 nm missed the measured one by 4 percentage points in the median, but by 19 to 28 in copper, TiN and AuAl₂, and in an earlier test by 38 in VN."}, "notes": ["The spectrum is that of independent particles, without local fields or spin–orbit coupling. The free electrons' damping isn't calculated, but taken as 0.1 eV. The transitions between bands are smeared by 0.1 eV, and their lifetimes, which would smooth peaks and dips, are left out.", "A reflectance is a flat surface's at normal incidence, and the colour is that of its mirror reflection in daylight. They and ε are means over polarisations. The film is free-standing and has that mean ε, and the sunlight is AM1.5G. The sphere is far smaller than the wavelength, and a value for a range is a mean over photon energy.", "The lowest plasmon is taken as the first energy at which ε₁ rises through zero with an ε₂ under 2, or under 5 if that zero is sharp. The strongest peak of energy loss can lie far higher. Over 8 eV ε₁ often grazes zero, so the plasmon can be many eV wide, and another zero could have counted. Its energy hasn't been tested against measurement."], "structure": {"cell": {"a": 4.566, "c": 11.81}, "sites": [["Sc", "2g", 0, 0, 0.314], ["Pd", "1a", 0, 0, 0], ["In", "2e", 0, 0.5, 0.5], ["In", "2h", 0.5, 0.5, 0.3105], ["In", "4i", 0, 0.5, 0.1307]], "relaxed_in": "r²SCAN", "starting_structure": "a calculated one from the Alexandria database"}, "values": {"unscreened_plasma_energy_of_free_electrons_eV": 4.94, "least_unscreened_plasma_energy_over_polarisations_eV": 3.49, "polarisation_of_plasmon_and_onset": "across c", "lowest_plasmon_eV": 12.12, "interband_onset_eV": null, "reflectance_percent": {"450 nm": 61, "550 nm": 65, "633 nm": 67, "650 nm": 67}, "permittivity_at_633_nm": {"ε1": -11, "ε2": 30}, "interband_ε2": {"0.5 eV": 54, "0.75 eV": 51, "1 eV": 45, "1.25 eV": 38, "1.5 eV": 34, "2 eV": 28, "3 eV": 16, "5 eV": 5.6}, "plasmonic_quality_−ε1/ε2_at_633_nm": 0.36, "colour_CIELAB": {"L*": 84, "a*": 1, "b*": 3, "C*": 3}, "sunlight_absorbed_by_an_opaque_piece_percent": 33, "daylight_through_a_10_nm_film_percent": 17, "width_of_hyperbolic_range_eV": 0.0, "absorption_of_a_small_sphere_in_water_um2_per_um3": {"400 to 700 nm": 12, "700 to 1350 nm": 3.8}, "mean_interband_ε2_from_800_to_2500_nm": 44}, "ground_state": {"method": "r²SCAN", "program": "dft", "energy_above_hull_meV_per_atom": 8, "magnetic_order": "none"}, "notes_on_the_results": {"notes": ["The free electrons' plasma energy is 4.94 eV (5.5 across c and 3.5 along c). The plasmon is given for light polarised across c, where the crystal conducts best. With the transitions between bands, the lowest plasmon lies at 12.12 eV, where that polarisation's ε₁ rises through zero and ε₂, with the free electrons' part, is 0.34.", "For light polarised across c, the ε₂ of the transitions between bands is already over 1 at 0.3 eV, the lowest energy that is looked at, so no onset is given. A clear window, in which it stays under 1 just above the plasmon, is looked for only where the plasmon lies under 5 eV.", "At 633 nm, depending on the polarisation, it reflects 66% across c and 69% along c, a contrast of 2 points by the unrounded values.", "The absorption of a small sphere of it in water has no strong, clear peak between 0.5 and 5 eV, but rises to 75 μm² per μm³ by 5 eV. The sphere's plasmon needs ε₁ near −3.5 and a small ε₂.", "From 0.56 eV to 1.08 eV, ε₁ is negative for one polarisation and positive for another. But to count as hyperbolic it has to be larger in size than ε₂ in both, and no such range is 0.05 eV wide. Within that stretch it comes nearest at 0.72 eV, where ε is −36 + 50i across c and 8.8 + 71i along c."]}, "run_times": {"this_property": ["r²SCAN single point with independent-particle optics (11 atoms, 256 k-points, 128-point k-mesh for the optics, 159 bands, k·p interpolation between the k-points): 2.1 min on 4 vCPUs (AMD EPYC)."]}}